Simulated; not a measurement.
{"formula": "CaB4O7", "space_group": "Pmn2_1", "property": "shifts of the vibrations at Γ with pressure", "method": {"name": "harmonic modes at Γ, from force constants by perturbation theory in r²SCAN, in cells with 2% less and more volume, with the shape and atoms relaxed", "program": "The DFT code, with our own scripts for the modes and their slopes", "known_error": "In our tests on 14 insulators without moments, half of 62 measured slopes, all under 10 cm⁻¹ per GPa, were met within 0.4, and nine in ten within 1.1."}, "notes": ["A Grüneisen parameter is −d ln ν/d ln V, and a slope is that times the frequency over the bulk modulus, both at zero pressure and 0 K.", "In our tests, two codes' Grüneisen parameters differed by up to 0.15 for lines above 170 cm⁻¹, and mostly by up to 0.4 for those from 90 to 150, and none under 90 was compared. For a line near 90 cm⁻¹ that pressure softens fast, they were −5.9 and −4.4.", "Polar modes are taken at their transverse frequencies.", "The remaining notes are on the crystal's structure and ground state.", "A real form can lie above another if it is made at high pressure or temperature. DFT can also misrank two forms, as r²SCAN puts rutile above anatase, and hcp Co above bcc.", "The gap in r²SCAN is typically 20 to 30% too narrow, by our tests."], "caution": "The crystal's structure or ground state is in some doubt; see the notes after the results.", "values": {"highest_mode_slope_cm-1_per_GPa": 4.0, "highest_mode_gruneisen_parameter": 0.42, "least_gruneisen_parameter_of_modes_from_50_cm-1": 0.35, "modes": [{"frequency_cm-1": 110, "symmetry": "A1", "allowed_in": "Raman and infrared", "gruneisen_parameter": 3.4, "slope_cm-1_per_GPa": 2.6, "kinetic_energy_and_motion": "Ca 97%"}, {"frequency_cm-1": 129, "symmetry": "B2", "allowed_in": "Raman and infrared", "gruneisen_parameter": 3.7, "slope_cm-1_per_GPa": 3.3, "kinetic_energy_and_motion": "Ca 78%, O 17%"}, {"frequency_cm-1": 143, "symmetry": "B2", "allowed_in": "Raman and infrared", "gruneisen_parameter": 2.1, "slope_cm-1_per_GPa": 2.1, "kinetic_energy_and_motion": "Ca 95%"}, {"frequency_cm-1": 148, "symmetry": "B1", "allowed_in": "Raman and infrared", "gruneisen_parameter": 1.4, "slope_cm-1_per_GPa": 1.5, "kinetic_energy_and_motion": "O 73%, B 25%"}, {"frequency_cm-1": 154, "symmetry": "A2", "allowed_in": "Raman", "gruneisen_parameter": 1.4, "slope_cm-1_per_GPa": 1.5, "kinetic_energy_and_motion": "O 65%, B 22%"}, {"frequency_cm-1": 164, "symmetry": "A1", "allowed_in": "Raman and infrared", "gruneisen_parameter": 2.4, "slope_cm-1_per_GPa": 2.7, "kinetic_energy_and_motion": "Ca 75%, O 20%"}, {"frequency_cm-1": 173, "symmetry": "B1", "allowed_in": "Raman and infrared", "gruneisen_parameter": 2.2, "slope_cm-1_per_GPa": 2.6, "kinetic_energy_and_motion": "Ca 75%, O 20%"}, {"frequency_cm-1": 219, "symmetry": "A2", "allowed_in": "Raman", "gruneisen_parameter": 1.1, "slope_cm-1_per_GPa": 1.7, "kinetic_energy_and_motion": "Ca 83%"}, {"frequency_cm-1": 261, "symmetry": "A2", "allowed_in": "Raman", "gruneisen_parameter": 1.07, "slope_cm-1_per_GPa": 1.9, "kinetic_energy_and_motion": "O 88%"}, {"frequency_cm-1": 262, "symmetry": "B2", "allowed_in": "Raman and infrared", "gruneisen_parameter": 1.06, "slope_cm-1_per_GPa": 1.9, "kinetic_energy_and_motion": "O 95%"}, {"frequency_cm-1": 277, "symmetry": "B1", "allowed_in": "Raman and infrared", "gruneisen_parameter": 1.44, "slope_cm-1_per_GPa": 2.8, "kinetic_energy_and_motion": "O 97%"}, {"frequency_cm-1": 283, "symmetry": "A1", "allowed_in": "Raman and infrared", "gruneisen_parameter": 1.19, "slope_cm-1_per_GPa": 2.4, "kinetic_energy_and_motion": "O 90%"}, {"frequency_cm-1": 286, "symmetry": "B2", "allowed_in": "Raman and infrared", "gruneisen_parameter": 0.74, "slope_cm-1_per_GPa": 1.5, "kinetic_energy_and_motion": "O 77%, B 21%"}, {"frequency_cm-1": 292, "symmetry": "A1", "allowed_in": "Raman and infrared", "gruneisen_parameter": 0.49, "slope_cm-1_per_GPa": 1.0, "kinetic_energy_and_motion": "O 83%, B 16%"}, {"frequency_cm-1": 305, "symmetry": "B2", "allowed_in": "Raman and infrared", "gruneisen_parameter": 0.94, "slope_cm-1_per_GPa": 2.0, "kinetic_energy_and_motion": "O 81%, B 16%"}, {"frequency_cm-1": 319, "symmetry": "A2", "allowed_in": "Raman", "gruneisen_parameter": 0.46, "slope_cm-1_per_GPa": 1.0, "kinetic_energy_and_motion": "O 88%"}, {"frequency_cm-1": 367, "symmetry": "A1", "allowed_in": "Raman and infrared", "gruneisen_parameter": 0.91, "slope_cm-1_per_GPa": 2.3, "kinetic_energy_and_motion": "O 90%"}, {"frequency_cm-1": 414, "symmetry": "A2", "allowed_in": "Raman", "gruneisen_parameter": 0.6, "slope_cm-1_per_GPa": 1.7, "kinetic_energy_and_motion": "O 91%"}, {"frequency_cm-1": 443, "symmetry": "A1", "allowed_in": "Raman and infrared", "gruneisen_parameter": 0.96, "slope_cm-1_per_GPa": 3.0, "kinetic_energy_and_motion": "O 96%"}, {"frequency_cm-1": 455, "symmetry": "B1", "allowed_in": "Raman and infrared", "gruneisen_parameter": 0.74, "slope_cm-1_per_GPa": 2.4, "kinetic_energy_and_motion": "O 79%, B 21%"}, {"frequency_cm-1": 470, "symmetry": "B2", "allowed_in": "Raman and infrared", "gruneisen_parameter": 1.12, "slope_cm-1_per_GPa": 3.7, "kinetic_energy_and_motion": "O 89%"}, {"frequency_cm-1": 502, "symmetry": "A1", "allowed_in": "Raman and infrared", "gruneisen_parameter": 0.64, "slope_cm-1_per_GPa": 2.2, "kinetic_energy_and_motion": "O 85%"}, {"frequency_cm-1": 504, "symmetry": "A2", "allowed_in": "Raman", "gruneisen_parameter": 0.71, "slope_cm-1_per_GPa": 2.5, "kinetic_energy_and_motion": "O 62%, B 38%"}, {"frequency_cm-1": 511, "symmetry": "B1", "allowed_in": "Raman and infrared", "gruneisen_parameter": 0.63, "slope_cm-1_per_GPa": 2.3, "kinetic_energy_and_motion": "O 94%"}, {"frequency_cm-1": 517, "symmetry": "B2", "allowed_in": "Raman and infrared", "gruneisen_parameter": 0.61, "slope_cm-1_per_GPa": 2.2, "kinetic_energy_and_motion": "O 93%"}, {"frequency_cm-1": 542, "symmetry": "A2", "allowed_in": "Raman", "gruneisen_parameter": 0.62, "slope_cm-1_per_GPa": 2.4, "kinetic_energy_and_motion": "O 71%, B 29%"}, {"frequency_cm-1": 572, "symmetry": "B2", "allowed_in": "Raman and infrared", "gruneisen_parameter": 0.84, "slope_cm-1_per_GPa": 3.3, "kinetic_energy_and_motion": "O 94%"}, {"frequency_cm-1": 586, "symmetry": "A1", "allowed_in": "Raman and infrared", "gruneisen_parameter": 0.59, "slope_cm-1_per_GPa": 2.4, "kinetic_energy_and_motion": "O 78%, B 22%"}, {"frequency_cm-1": 616, "symmetry": "B1", "allowed_in": "Raman and infrared", "gruneisen_parameter": 0.49, "slope_cm-1_per_GPa": 2.1, "kinetic_energy_and_motion": "O 88%"}, {"frequency_cm-1": 622, "symmetry": "A2", "allowed_in": "Raman", "gruneisen_parameter": 0.44, "slope_cm-1_per_GPa": 1.9, "kinetic_energy_and_motion": "O 71%, B 29%"}, {"frequency_cm-1": 635, "symmetry": "B2", "allowed_in": "Raman and infrared", "gruneisen_parameter": 0.58, "slope_cm-1_per_GPa": 2.5, "kinetic_energy_and_motion": "O 88%"}, {"frequency_cm-1": 645, "symmetry": "A1", "allowed_in": "Raman and infrared", "gruneisen_parameter": 0.66, "slope_cm-1_per_GPa": 3.0, "kinetic_energy_and_motion": "O 84%, B 16%"}, {"frequency_cm-1": 655, "symmetry": "B1", "allowed_in": "Raman and infrared", "gruneisen_parameter": 0.79, "slope_cm-1_per_GPa": 3.6, "kinetic_energy_and_motion": "B 61%, O 39%"}, {"frequency_cm-1": 657, "symmetry": "A1", "allowed_in": "Raman and infrared", "gruneisen_parameter": 0.87, "slope_cm-1_per_GPa": 4.0, "kinetic_energy_and_motion": "O 52%, B 48%"}, {"frequency_cm-1": 662, "symmetry": "A2", "allowed_in": "Raman", "gruneisen_parameter": 1.02, "slope_cm-1_per_GPa": 4.7, "kinetic_energy_and_motion": "B 66%, O 34%; stretches B–O"}, {"frequency_cm-1": 670, "symmetry": "B1", "allowed_in": "Raman and infrared", "gruneisen_parameter": 0.7, "slope_cm-1_per_GPa": 3.3, "kinetic_energy_and_motion": "O 61%, B 39%"}, {"frequency_cm-1": 731, "symmetry": "A1", "allowed_in": "Raman and infrared", "gruneisen_parameter": 0.87, "slope_cm-1_per_GPa": 4.4, "kinetic_energy_and_motion": "B 57%, O 43%; stretches B–O"}, {"frequency_cm-1": 741, "symmetry": "A2", "allowed_in": "Raman", "gruneisen_parameter": 0.92, "slope_cm-1_per_GPa": 4.8, "kinetic_energy_and_motion": "O 62%, B 38%; stretches B–O"}, {"frequency_cm-1": 747, "symmetry": "B2", "allowed_in": "Raman and infrared", "gruneisen_parameter": 0.9, "slope_cm-1_per_GPa": 4.7, "kinetic_energy_and_motion": "B 58%, O 42%"}, {"frequency_cm-1": 764, "symmetry": "A1", "allowed_in": "Raman and infrared", "gruneisen_parameter": 1.3, "slope_cm-1_per_GPa": 6.9, "kinetic_energy_and_motion": "O 53%, B 47%; stretches B–O"}, {"frequency_cm-1": 770, "symmetry": "A2", "allowed_in": "Raman", "gruneisen_parameter": 1.09, "slope_cm-1_per_GPa": 5.9, "kinetic_energy_and_motion": "O 64%, B 36%; stretches B–O"}, {"frequency_cm-1": 803, "symmetry": "B1", "allowed_in": "Raman and infrared", "gruneisen_parameter": 0.57, "slope_cm-1_per_GPa": 3.2, "kinetic_energy_and_motion": "O 59%, B 41%; stretches B–O"}, {"frequency_cm-1": 809, "symmetry": "B2", "allowed_in": "Raman and infrared", "gruneisen_parameter": 0.65, "slope_cm-1_per_GPa": 3.6, "kinetic_energy_and_motion": "O 59%, B 41%; stretches B–O"}, {"frequency_cm-1": 812, "symmetry": "A2", "allowed_in": "Raman", "gruneisen_parameter": 0.57, "slope_cm-1_per_GPa": 3.2, "kinetic_energy_and_motion": "O 87%"}, {"frequency_cm-1": 813, "symmetry": "B1", "allowed_in": "Raman and infrared", "gruneisen_parameter": 1.18, "slope_cm-1_per_GPa": 6.7, "kinetic_energy_and_motion": "O 82%, B 18%; stretches B–O"}, {"frequency_cm-1": 822, "symmetry": "A1", "allowed_in": "Raman and infrared", "gruneisen_parameter": 0.49, "slope_cm-1_per_GPa": 2.8, "kinetic_energy_and_motion": "O 90%"}, {"frequency_cm-1": 830, "symmetry": "B2", "allowed_in": "Raman and infrared", "gruneisen_parameter": 0.95, "slope_cm-1_per_GPa": 5.5, "kinetic_energy_and_motion": "O 91%; stretches B–O"}, {"frequency_cm-1": 899, "symmetry": "B1", "allowed_in": "Raman and infrared", "gruneisen_parameter": 0.54, "slope_cm-1_per_GPa": 3.4, "kinetic_energy_and_motion": "O 65%, B 35%; stretches B–O"}, {"frequency_cm-1": 901, "symmetry": "A1", "allowed_in": "Raman and infrared", "gruneisen_parameter": 0.71, "slope_cm-1_per_GPa": 4.5, "kinetic_energy_and_motion": "O 54%, B 46%; stretches B–O"}, {"frequency_cm-1": 908, "symmetry": "B2", "allowed_in": "Raman and infrared", "gruneisen_parameter": 0.7, "slope_cm-1_per_GPa": 4.4, "kinetic_energy_and_motion": "O 72%, B 28%; stretches B–O"}, {"frequency_cm-1": 936, "symmetry": "A2", "allowed_in": "Raman", "gruneisen_parameter": 0.45, "slope_cm-1_per_GPa": 2.9, "kinetic_energy_and_motion": "B 57%, O 43%; stretches B–O"}, {"frequency_cm-1": 938, "symmetry": "B1", "allowed_in": "Raman and infrared", "gruneisen_parameter": 0.53, "slope_cm-1_per_GPa": 3.5, "kinetic_energy_and_motion": "B 64%, O 36%; stretches B–O"}, {"frequency_cm-1": 962, "symmetry": "B2", "allowed_in": "Raman and infrared", "gruneisen_parameter": 0.58, "slope_cm-1_per_GPa": 3.9, "kinetic_energy_and_motion": "B 69%, O 31%; stretches B–O"}, {"frequency_cm-1": 979, "symmetry": "B2", "allowed_in": "Raman and infrared", "gruneisen_parameter": 0.57, "slope_cm-1_per_GPa": 3.9, "kinetic_energy_and_motion": "B 70%, O 30%; stretches B–O"}, {"frequency_cm-1": 986, "symmetry": "B1", "allowed_in": "Raman and infrared", "gruneisen_parameter": 0.55, "slope_cm-1_per_GPa": 3.8, "kinetic_energy_and_motion": "B 73%, O 27%; stretches B–O"}, {"frequency_cm-1": 999, "symmetry": "A1", "allowed_in": "Raman and infrared", "gruneisen_parameter": 0.46, "slope_cm-1_per_GPa": 3.2, "kinetic_energy_and_motion": "B 59%, O 41%; stretches B–O"}, {"frequency_cm-1": 1004, "symmetry": "A2", "allowed_in": "Raman", "gruneisen_parameter": 0.47, "slope_cm-1_per_GPa": 3.3, "kinetic_energy_and_motion": "B 59%, O 41%; stretches B–O"}, {"frequency_cm-1": 1034, "symmetry": "B1", "allowed_in": "Raman and infrared", "gruneisen_parameter": 0.81, "slope_cm-1_per_GPa": 5.8, "kinetic_energy_and_motion": "B 53%, O 47%; stretches B–O"}, {"frequency_cm-1": 1063, "symmetry": "A1", "allowed_in": "Raman and infrared", "gruneisen_parameter": 0.65, "slope_cm-1_per_GPa": 4.8, "kinetic_energy_and_motion": "B 86%; stretches B–O"}, {"frequency_cm-1": 1067, "symmetry": "B1", "allowed_in": "Raman and infrared", "gruneisen_parameter": 0.35, "slope_cm-1_per_GPa": 2.6, "kinetic_energy_and_motion": "B 60%, O 40%; stretches B–O"}, {"frequency_cm-1": 1068, "symmetry": "A2", "allowed_in": "Raman", "gruneisen_parameter": 0.41, "slope_cm-1_per_GPa": 3.1, "kinetic_energy_and_motion": "B 59%, O 41%; stretches B–O"}, {"frequency_cm-1": 1073, "symmetry": "B2", "allowed_in": "Raman and infrared", "gruneisen_parameter": 0.4, "slope_cm-1_per_GPa": 3.0, "kinetic_energy_and_motion": "B 64%, O 35%; stretches B–O"}, {"frequency_cm-1": 1078, "symmetry": "B2", "allowed_in": "Raman and infrared", "gruneisen_parameter": 0.58, "slope_cm-1_per_GPa": 4.4, "kinetic_energy_and_motion": "B 89%; stretches B–O"}, {"frequency_cm-1": 1098, "symmetry": "A2", "allowed_in": "Raman", "gruneisen_parameter": 0.47, "slope_cm-1_per_GPa": 3.6, "kinetic_energy_and_motion": "B 67%, O 33%; stretches B–O"}, {"frequency_cm-1": 1110, "symmetry": "A1", "allowed_in": "Raman and infrared", "gruneisen_parameter": 0.5, "slope_cm-1_per_GPa": 3.8, "kinetic_energy_and_motion": "B 78%, O 22%; stretches B–O"}, {"frequency_cm-1": 1155, "symmetry": "A1", "allowed_in": "Raman and infrared", "gruneisen_parameter": 0.44, "slope_cm-1_per_GPa": 3.5, "kinetic_energy_and_motion": "B 55%, O 45%; stretches B–O"}, {"frequency_cm-1": 1193, "symmetry": "A2", "allowed_in": "Raman", "gruneisen_parameter": 0.62, "slope_cm-1_per_GPa": 5.2, "kinetic_energy_and_motion": "B 54%, O 46%; stretches B–O"}, {"frequency_cm-1": 1215, "symmetry": "B1", "allowed_in": "Raman and infrared", "gruneisen_parameter": 0.39, "slope_cm-1_per_GPa": 3.3, "kinetic_energy_and_motion": "B 64%, O 36%; stretches B–O"}, {"frequency_cm-1": 1344, "symmetry": "B2", "allowed_in": "Raman and infrared", "gruneisen_parameter": 0.42, "slope_cm-1_per_GPa": 4.0, "kinetic_energy_and_motion": "B 67%, O 33%; stretches B–O"}], "bulk_modulus_GPa": 144, "percent_change_of_axes_for_1_percent_of_volume": {"a": 0.39, "b": 0.32, "c": 0.29}}, "structure": {"cell": {"a": 10.583, "b": 4.367, "c": 4.192}, "sites": [["Ca", "2a", 0, 0.1955, 0], ["B", "4b", 0.1206, 0.6731, 0.4933], ["B", "4b", 0.2493, 0.8218, 0.0164], ["O", "2a", 0, 0.7831, 0.6033], ["O", "4b", 0.1336, 0.7229, 0.1529], ["O", "4b", 0.1378, 0.3522, 0.5704], ["O", "4b", 0.2251, 0.8629, 0.6571]], "relaxed_in": "r²SCAN", "starting_structure": "a calculated one from the Materials Project"}, "ground_state": {"method": "r²SCAN", "program": "dft", "energy_above_hull_meV_per_atom": 6, "magnetic_order": "none"}, "notes_on_the_results": {"notes": ["A separate calculation of its harmonic spectrum, by frozen waves, found no imaginary mode at its own wavevectors.", "The remaining notes are on the crystal's structure and ground state.", "The crystal lies 6 meV per atom above another structure of this formula, one from the Materials Project in space group P2_1/c."]}, "run_times": {"this_property": ["r²SCAN relaxation in a fixed cell, 6 runs (24 atoms, 196 k-points): from 10 s (2 steps) to 25 s (5 steps) on 16 vCPUs (AMD EPYC), summing to 2.0 min.", "r²SCAN DFPT Γ-point phonons with their ground state, 3 runs (24 atoms, 60 k-points): 37 to 48 s each on 16 vCPUs (AMD EPYC), summing to 2.1 min.", "Together these used 67 vCPU-minutes."]}}